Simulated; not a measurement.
{"material": "amorphous Al₀.₈Sm₀.₂O₁.₅ on GaN", "family": "amorphous insulators on GaN and silicon carbide", "design": {"channel": "GaN", "host": "Al", "guest": "Sm", "share": 0.2, "nitrogen": 0}, "what": "one periodic stack of amorphous Al₀.₈Sm₀.₂O₁.₅ and GaN(0001), with two interfaces", "formula": "Al40Ga120Sm10H18N120O84", "method": "Quenched from the melt with the learned potential PET-MAD, and partly relaxed in r²SCAN (our DFT code) with the channel's inner planes held. The barriers use this stack's line-up, HSE06 edges for the channel, and dielectric-dependent PBE0 edges for the vibrating glass. The channel is two mirrored halves, whose backs are capped with hydrogen and face each other across a gap.", "check_against_measurements": {"summary": "Barriers for holes were compared with 18 photoemission values from three groups, mostly of simple oxides on GaN. A change of insulator within one group's values was 0.63 eV off, against 1.03 eV for predicting no change, but among the metal oxides alone it was hardly better than predicting no change. Barriers for electrons failed the same check (1.6 eV off, no better than no change), and oxynitrides, the interface's own dipole and the other properties are unchecked.", "properties": {"barrier for holes": {"bar": "missed, with an error in a change of 0.63 eV, where 0.5 was allowed and predicting no change gives 1.03", "least_change_taken_as_resolved": "0.65 eV"}}, "failed": {"barrier for electrons": "an error in a change of 1.63 eV, against a bar of 0.50 and 1.60 for predicting no change"}}, "known_limit": "Against 12 measured cases on GaN and SiC, ten of this method's conduction edges were within about 0.8 eV, as often high as low. MgO's was about 3 eV too low, and that of an oxide of Al and Ti 1.5 eV too high. So a change in the barrier for electrons between insulators was no better than predicting none. Where our DFT code holds a lanthanide's 4f shell in the core, it uses pslibrary's PAW files with an added f projector. That projector was set by agreement with VASP, so a repeat in VASP isn't wholly independent.", "caveats": ["The learned potential treated Sm as Y. DFT has Sm with its 4f shell in the core, so the edges leave out any 4f levels.", "By our own rule, a cell is partly crystallised if its cations' strongest Bragg peak is over half a perfect crystal's. Glassy ones have 0.15 to 0.4 of it, and some lie between.", "The hybrid's gaps of these glasses can miss those of real films by about 2 eV either way. Silica's is 9.9 eV against a measured 8.9 (Afanas'ev and Stesmans, 2000), and MgO's barriers on GaN are 2.3 eV for holes and 0.1 for electrons, against a measured 1.2 and 2.8 (Supardan and colleagues, 2019)."], "against_photoemission": "This very pair wasn't compared. In the check's Al₂O₃ on GaN, the insulator's conduction edge over the channel's valence edge is 0.13 eV above the median of 3 series of measurements (whose values span 0.8 eV), and the barrier for holes is within 0.1 eV of the median of 2 series of measurements (whose values span 0.8 eV). This design may miss by another amount.", "quench_ps": 13.8, "partly_crystallised": false, "strongest_bragg_peak_of_the_cations": 0.186, "barriers_ev": {"electrons": 2.611, "holes": 1.001}, "r2scan_gap_at_one_k_point_ev": 1.756, "largest_force_left_ev_angstrom": 0.054, "structure_from_learned_potential": {"lattice_angstrom": [[9.567, 5.524, 0.0], [-9.567, 5.524, 0.0], [0.0, 0.0, 46.401]], "sites_fractional": [["Ga", 0.0016, 0.4992, 0.6034], ["Ga", 0.1653, 0.8315, 0.6029], ["Ga", 0.9991, 0.0001, 0.6038], ["Ga", 0.1713, 0.3408, 0.6063], ["Ga", 0.3408, 0.672, 0.6046], ["Ga", 0.3312, 0.1637, 0.6038], ["Ga", 0.5011, 0.5012, 0.6039], ["Ga", 0.6658, 0.837, 0.6041], ["Ga", 0.5026, 0.0019, 0.6024], ["Ga", 0.6643, 0.3308, 0.605], ["Ga", 0.8334, 0.6648, 0.6042], ["Ga", 0.8408, 0.1696, 0.605], ["N", 0.1699, 0.6667, 0.5913], ["N", 0.332, 0.9984, 0.5898], ["N", 0.1677, 0.1716, 0.592], ["N", 0.3365, 0.5025, 0.5909], ["N", 0.5005, 0.8361, 0.5891], ["N", 0.4984, 0.332, 0.591], ["N", 0.6683, 0.6681, 0.5915], ["N", 0.8353, 0.0018, 0.5903], ["N", 0.6728, 0.1704, 0.5912], ["N", 0.8321, 0.4967, 0.5909], ["N", 0.9976, 0.8314, 0.5901], ["N", 0.0062, 0.3371, 0.5904], ["Ga", 0.1676, 0.6666, 0.5486], ["Ga", 0.3331, 0.9997, 0.548], ["Ga", 0.1668, 0.168, 0.5491], ["Ga", 0.3332, 0.4999, 0.5487], ["Ga", 0.5, 0.8334, 0.5479], ["Ga", 0.4999, 0.3331, 0.5486], ["Ga", 0.6671, 0.6673, 0.5488], ["Ga", 0.8335, 0.0003, 0.5485], ["Ga", 0.6683, 0.1676, 0.5487], ["Ga", 0.8329, 0.4992, 0.5486], ["Ga", 0.9993, 0.833, 0.5482], ["Ga", 0.001, 0.3335, 0.5486], ["N", 0.0, 0.5, 0.5349], ["N", 0.1667, 0.8333, 0.5349], ["N", 0.0, 0.0, 0.5349], ["N", 0.1667, 0.3333, 0.5349], ["N", 0.3333, 0.6667, 0.5349], ["N", 0.3333, 0.1667, 0.5349], ["N", 0.5, 0.5, 0.5349], ["N", 0.6667, 0.8333, 0.5349], ["N", 0.5, 0.0, 0.5349], ["N", 0.6667, 0.3333, 0.5349], ["N", 0.8333, 0.6667, 0.5349], ["N", 0.8333, 0.1667, 0.5349], ["Ga", 0.0, 0.5, 0.4927], ["Ga", 0.1667, 0.8333, 0.4927], ["Ga", 0.0, 0.0, 0.4927], ["Ga", 0.1667, 0.3333, 0.4927], ["Ga", 0.3333, 0.6667, 0.4927], ["Ga", 0.3333, 0.1667, 0.4927], ["Ga", 0.5, 0.5, 0.4927], ["Ga", 0.6667, 0.8333, 0.4927], ["Ga", 0.5, 0.0, 0.4927], ["Ga", 0.6667, 0.3333, 0.4927], ["Ga", 0.8333, 0.6667, 0.4927], ["Ga", 0.8333, 0.1667, 0.4927], ["N", 0.1667, 0.6667, 0.4789], ["N", 0.3333, 1.0, 0.4789], ["N", 0.1667, 0.1667, 0.4789], ["N", 0.3333, 0.5, 0.4789], ["N", 0.5, 0.8333, 0.4789], ["N", 0.5, 0.3333, 0.4789], ["N", 0.6667, 0.6667, 0.4789], ["N", 0.8333, 1.0, 0.4789], ["N", 0.6667, 0.1667, 0.4789], ["N", 0.8333, 0.5, 0.4789], ["N", 0.0, 0.8333, 0.4789], ["N", 1.0, 0.3333, 0.4789], ["Ga", 0.1667, 0.6667, 0.4368], ["Ga", 0.3333, 1.0, 0.4368], ["Ga", 0.1667, 0.1667, 0.4368], ["Ga", 0.3333, 0.5, 0.4368], ["Ga", 0.5, 0.8333, 0.4368], ["Ga", 0.5, 0.3333, 0.4368], ["Ga", 0.6667, 0.6667, 0.4368], ["Ga", 0.8333, 1.0, 0.4368], ["Ga", 0.6667, 0.1667, 0.4368], ["Ga", 0.8333, 0.5, 0.4368], ["Ga", 0.0, 0.8333, 0.4368], ["Ga", 1.0, 0.3333, 0.4368], ["N", 0.0, 0.5, 0.423], ["N", 0.1667, 0.8333, 0.423], ["N", 0.0, 0.0, 0.423], ["N", 0.1667, 0.3333, 0.423], ["N", 0.3333, 0.6667, 0.423], ["N", 0.3333, 0.1667, 0.423], ["N", 0.5, 0.5, 0.423], ["N", 0.6667, 0.8333, 0.423], ["N", 0.5, 0.0, 0.423], ["N", 0.6667, 0.3333, 0.423], ["N", 0.8333, 0.6667, 0.423], ["N", 0.8333, 0.1667, 0.423], ["Ga", 0.0, 0.5, 0.3808], ["Ga", 0.1667, 0.8333, 0.3808], ["Ga", 0.0, 0.0, 0.3808], ["Ga", 0.1667, 0.3333, 0.3808], ["Ga", 0.3333, 0.6667, 0.3808], ["Ga", 0.3333, 0.1667, 0.3808], ["Ga", 0.5, 0.5, 0.3808], ["Ga", 0.6667, 0.8333, 0.3808], ["Ga", 0.5, 0.0, 0.3808], ["Ga", 0.6667, 0.3333, 0.3808], ["Ga", 0.8333, 0.6667, 0.3808], ["Ga", 0.8333, 0.1667, 0.3808], ["N", 0.1667, 0.6667, 0.367], ["N", 0.3333, 1.0, 0.367], ["N", 0.1667, 0.1667, 0.367], ["N", 0.3333, 0.5, 0.367], ["N", 0.5, 0.8333, 0.367], ["N", 0.5, 0.3333, 0.367], ["N", 0.6667, 0.6667, 0.367], ["N", 0.8333, 1.0, 0.367], ["N", 0.6667, 0.1667, 0.367], ["N", 0.8333, 0.5, 0.367], ["N", 0.0, 0.8333, 0.367], ["N", 1.0, 0.3333, 0.367], ["H", 0.3333, 1.0, 0.345], ["H", 0.1667, 0.1667, 0.345], ["H", 0.3333, 0.5, 0.345], ["H", 0.5, 0.8333, 0.345], ["H", 0.6667, 0.6667, 0.345], ["H", 0.6667, 0.1667, 0.345], ["H", 0.8333, 0.5, 0.345], ["H", 0.0, 0.8333, 0.345], ["H", 1.0, 0.3333, 0.345], ["Ga", 0.0071, 0.5062, 0.0009], ["Ga", 0.1754, 0.8381, 0.9993], ["Ga", 0.0039, 0.0022, 0.0017], ["Ga", 0.1714, 0.3397, 0.9981], ["Ga", 0.3391, 0.6671, 0.9983], ["Ga", 0.3367, 0.1711, 0.0002], ["Ga", 0.5061, 0.5003, 1.0], ["Ga", 0.6722, 0.8348, 0.0011], ["Ga", 0.5028, 0.0012, 0.9991], ["Ga", 0.6699, 0.3328, 0.0027], ["Ga", 0.8394, 0.6696, 0.0016], ["Ga", 0.8369, 0.1704, 0.9997], ["N", 0.1758, 0.6717, 0.0141], ["N", 0.3384, 0.0046, 0.0132], ["N", 0.1697, 0.1723, 0.0132], ["N", 0.3388, 0.5016, 0.0131], ["N", 0.5035, 0.8346, 0.0127], ["N", 0.5035, 0.3346, 0.015], ["N", 0.6714, 0.6669, 0.0145], ["N", 0.8366, 0.0043, 0.014], ["N", 0.6688, 0.165, 0.0145], ["N", 0.8376, 0.5017, 0.0138], ["N", 0.0075, 0.8362, 0.0146], ["N", 0.0039, 0.3368, 0.0131], ["Ga", 0.1686, 0.6679, 0.0558], ["Ga", 0.334, 0.0005, 0.0556], ["Ga", 0.1674, 0.1682, 0.0557], ["Ga", 0.3338, 0.5002, 0.0554], ["Ga", 0.4998, 0.8332, 0.0554], ["Ga", 0.5, 0.3336, 0.0564], ["Ga", 0.6669, 0.6662, 0.0563], ["Ga", 0.8336, 0.0008, 0.0561], ["Ga", 0.6667, 0.1656, 0.0562], ["Ga", 0.8342, 0.5004, 0.0563], ["Ga", 0.0016, 0.8338, 0.0563], ["Ga", 0.0008, 0.3336, 0.0556], ["N", 0.0, 0.5, 0.0698], ["N", 0.1667, 0.8333, 0.0698], ["N", 0.0, 0.0, 0.0698], ["N", 0.1667, 0.3333, 0.0698], ["N", 0.3333, 0.6667, 0.0698], ["N", 0.3333, 0.1667, 0.0698], ["N", 0.5, 0.5, 0.0698], ["N", 0.6667, 0.8333, 0.0698], ["N", 0.5, 0.0, 0.0698], ["N", 0.6667, 0.3333, 0.0698], ["N", 0.8333, 0.6667, 0.0698], ["N", 0.8333, 0.1667, 0.0698], ["Ga", 0.0, 0.5, 0.1119], ["Ga", 0.1667, 0.8333, 0.1119], ["Ga", 0.0, 0.0, 0.1119], ["Ga", 0.1667, 0.3333, 0.1119], ["Ga", 0.3333, 0.6667, 0.1119], ["Ga", 0.3333, 0.1667, 0.1119], ["Ga", 0.5, 0.5, 0.1119], ["Ga", 0.6667, 0.8333, 0.1119], ["Ga", 0.5, 0.0, 0.1119], ["Ga", 0.6667, 0.3333, 0.1119], ["Ga", 0.8333, 0.6667, 0.1119], ["Ga", 0.8333, 0.1667, 0.1119], ["N", 0.1667, 0.6667, 0.1257], ["N", 0.3333, 1.0, 0.1257], ["N", 0.1667, 0.1667, 0.1257], ["N", 0.3333, 0.5, 0.1257], ["N", 0.5, 0.8333, 0.1257], ["N", 0.5, 0.3333, 0.1257], ["N", 0.6667, 0.6667, 0.1257], ["N", 0.8333, 1.0, 0.1257], ["N", 0.6667, 0.1667, 0.1257], ["N", 0.8333, 0.5, 0.1257], ["N", 0.0, 0.8333, 0.1257], ["N", 1.0, 0.3333, 0.1257], ["Ga", 0.1667, 0.6667, 0.1679], ["Ga", 0.3333, 1.0, 0.1679], ["Ga", 0.1667, 0.1667, 0.1679], ["Ga", 0.3333, 0.5, 0.1679], ["Ga", 0.5, 0.8333, 0.1679], ["Ga", 0.5, 0.3333, 0.1679], ["Ga", 0.6667, 0.6667, 0.1679], ["Ga", 0.8333, 1.0, 0.1679], ["Ga", 0.6667, 0.1667, 0.1679], ["Ga", 0.8333, 0.5, 0.1679], ["Ga", 0.0, 0.8333, 0.1679], ["Ga", 1.0, 0.3333, 0.1679], ["N", 0.0, 0.5, 0.1817], ["N", 0.1667, 0.8333, 0.1817], ["N", 0.0, 0.0, 0.1817], ["N", 0.1667, 0.3333, 0.1817], ["N", 0.3333, 0.6667, 0.1817], ["N", 0.3333, 0.1667, 0.1817], ["N", 0.5, 0.5, 0.1817], ["N", 0.6667, 0.8333, 0.1817], ["N", 0.5, 0.0, 0.1817], ["N", 0.6667, 0.3333, 0.1817], ["N", 0.8333, 0.6667, 0.1817], ["N", 0.8333, 0.1667, 0.1817], ["Ga", 0.0, 0.5, 0.2239], ["Ga", 0.1667, 0.8333, 0.2239], ["Ga", 0.0, 0.0, 0.2239], ["Ga", 0.1667, 0.3333, 0.2239], ["Ga", 0.3333, 0.6667, 0.2239], ["Ga", 0.3333, 0.1667, 0.2239], ["Ga", 0.5, 0.5, 0.2239], ["Ga", 0.6667, 0.8333, 0.2239], ["Ga", 0.5, 0.0, 0.2239], ["Ga", 0.6667, 0.3333, 0.2239], ["Ga", 0.8333, 0.6667, 0.2239], ["Ga", 0.8333, 0.1667, 0.2239], ["N", 0.1667, 0.6667, 0.2377], ["N", 0.3333, 1.0, 0.2377], ["N", 0.1667, 0.1667, 0.2377], ["N", 0.3333, 0.5, 0.2377], ["N", 0.5, 0.8333, 0.2377], ["N", 0.5, 0.3333, 0.2377], ["N", 0.6667, 0.6667, 0.2377], ["N", 0.8333, 1.0, 0.2377], ["N", 0.6667, 0.1667, 0.2377], ["N", 0.8333, 0.5, 0.2377], ["N", 0.0, 0.8333, 0.2377], ["N", 1.0, 0.3333, 0.2377], ["H", 0.3333, 1.0, 0.2597], ["H", 0.1667, 0.1667, 0.2597], ["H", 0.3333, 0.5, 0.2597], ["H", 0.5, 0.8333, 0.2597], ["H", 0.6667, 0.6667, 0.2597], ["H", 0.6667, 0.1667, 0.2597], ["H", 0.8333, 0.5, 0.2597], ["H", 0.0, 0.8333, 0.2597], ["H", 1.0, 0.3333, 0.2597], ["Sm", 0.3525, 0.8376, 0.9265], ["Al", 0.0977, 0.0286, 0.7244], ["O", 0.2865, 0.869, 0.7343], ["Sm", 0.8384, 0.9979, 0.6717], ["O", 0.2461, 0.5683, 0.7518], ["O", 0.2407, 0.326, 0.7868], ["Al", 0.8615, 0.1217, 0.7741], ["Al", 0.0899, 0.4719, 0.7704], ["O", 0.954, 0.1207, 0.9145], ["O", 0.3411, 0.6507, 0.9579], ["O", 0.9436, 0.7715, 0.8012], ["O", 0.016, 0.0805, 0.7589], ["O", 0.5187, 0.5597, 0.746], ["Sm", 0.8602, 0.6854, 0.724], ["Al", 0.5626, 0.9012, 0.8016], ["O", 0.8765, 0.6976, 0.9611], ["Al", 0.6514, 0.4897, 0.6595], ["Sm", 0.5394, 0.6678, 0.9309], ["O", 0.0942, 0.2319, 0.8451], ["O", 0.5355, 0.8837, 0.8399], ["O", 0.891, 0.0452, 0.8056], ["Al", 0.2204, 0.1902, 0.8579], ["Al", 0.7191, 0.8765, 0.7314], ["O", 0.7924, 0.0617, 0.7368], ["O", 0.1828, 0.831, 0.9591], ["O", 0.5284, 0.1686, 0.7502], ["O", 0.8497, 0.4827, 0.8204], ["O", 0.714, 0.1696, 0.9109], ["O", 0.0345, 0.5453, 0.9615], ["O", 0.0676, 0.9752, 0.9062], ["O", 0.0323, 0.8668, 0.7455], ["O", 0.2752, 0.8751, 0.8869], ["O", 0.5033, 0.5016, 0.645], ["O", 0.1925, 0.3976, 0.6468], ["Al", 0.115, 0.8749, 0.8846], ["O", 0.6372, 0.706, 0.8552], ["Al", 0.0166, 0.3552, 0.6607], ["O", 0.7771, 0.814, 0.7615], ["O", 0.1385, 0.0054, 0.7964], ["O", 0.8555, 0.2526, 0.8449], ["Al", 0.9098, 0.9684, 0.8953], ["O", 0.9758, 0.3265, 0.6961], ["Al", 0.5049, 0.8669, 0.6621], ["O", 0.004, 0.5019, 0.6445], ["Sm", 0.1948, 0.8292, 0.7755], ["O", 0.7925, 0.8051, 0.9119], ["O", 0.2606, 0.1323, 0.7437], ["Sm", 0.1615, 0.1674, 0.9334], ["Al", 0.2108, 0.826, 0.7007], ["O", 0.0056, 0.3931, 0.9171], ["O", 0.6366, 0.9597, 0.689], ["O", 0.7597, 0.5728, 0.7648], ["O", 0.5058, 0.0147, 0.6419], ["O", 0.9698, 0.7887, 0.8598], ["Al", 0.9668, 0.433, 0.8333], ["O", 0.357, 0.8328, 0.6844], ["O", 0.1777, 0.0177, 0.8548], ["Al", 0.1529, 0.984, 0.6573], ["Al", 0.6412, 0.6386, 0.7753], ["Al", 0.5202, 0.6322, 0.8264], ["O", 0.8355, 0.4585, 0.8851], ["O", 0.5684, 0.7444, 0.7957], ["Al", 0.6297, 0.8535, 0.8675], ["O", 0.8127, 0.185, 0.9604], ["O", 0.6944, 0.8155, 0.9624], ["Al", 0.0231, 0.6902, 0.9468], ["Al", 0.5488, 0.1234, 0.7852], ["O", 0.3427, 0.5617, 0.8341], ["Al", 0.3652, 0.5319, 0.6606], ["Al", 0.1879, 0.1618, 0.7758], ["Al", 0.5117, 0.4896, 0.7117], ["O", 0.5236, 0.4882, 0.9605], ["O", 0.8236, 0.6162, 0.6445], ["Al", 0.5162, 0.3594, 0.8237], ["O", 0.4201, 0.3192, 0.7041], ["Al", 0.8842, 0.5911, 0.7912], ["O", 0.0821, 0.5457, 0.8598], ["Al", 0.0817, 0.8791, 0.8286], ["Al", 0.5116, 0.3305, 0.9475], ["Al", 0.6498, 0.1649, 0.946], ["Al", 0.9535, 0.9105, 0.7779], ["Al", 0.0207, 0.5363, 0.8951], ["O", 0.3477, 0.316, 0.8353], ["O", 0.5374, 0.8014, 0.7372], ["O", 0.4727, 0.1198, 0.6957], ["O", 0.4083, 0.5639, 0.6976], ["Sm", 0.6868, 0.2628, 0.8703], ["O", 0.0876, 0.4311, 0.8081], ["O", 0.1905, 0.8031, 0.8238], ["O", 0.6174, 0.3205, 0.6457], ["O", 0.5207, 0.8134, 0.8989], ["Sm", 0.2892, 0.7311, 0.8534], ["O", 0.3877, 0.6855, 0.6434], ["Al", 0.4212, 0.1913, 0.7248], ["O", 0.8169, 0.988, 0.8658], ["O", 0.6882, 0.0792, 0.7881], ["Sm", 0.7715, 0.6195, 0.877], ["O", 0.996, 0.9924, 0.9621], ["O", 0.586, 0.3908, 0.8596], ["O", 0.0119, 0.6929, 0.9093], ["O", 0.4325, 0.9344, 0.7865], ["O", 0.5094, 0.0073, 0.9585], ["O", 0.0101, 0.9916, 0.6433], ["O", 0.659, 0.8677, 0.6419], ["O", 0.1235, 0.8151, 0.6427], ["Al", 0.9935, 0.6481, 0.6582], ["Sm", 0.5118, 0.9787, 0.7242], ["Al", 0.9108, 0.1282, 0.8393], ["O", 0.2884, 0.2658, 0.8923], ["Al", 0.8848, 0.2218, 0.9245], ["O", 0.344, 0.201, 0.9608], ["O", 0.0259, 0.5961, 0.7712], ["O", 0.5245, 0.2713, 0.9129], ["O", 0.8975, 0.197, 0.6428], ["O", 0.5615, 0.5315, 0.9028], ["Al", 0.2225, 0.3852, 0.8206], ["Al", 0.8535, 0.8388, 0.9483], ["Al", 0.4828, 0.1469, 0.6595], ["O", 0.6748, 0.5362, 0.6954], ["O", 0.2092, 0.6216, 0.9114], ["O", 0.3189, 0.119, 0.6436], ["O", 0.8014, 0.8318, 0.7043], ["O", 0.0267, 0.1152, 0.7037], ["O", 0.1636, 0.964, 0.694], ["O", 0.6451, 0.3071, 0.963], ["Al", 0.4031, 0.6268, 0.7356], ["O", 0.9711, 0.2959, 0.7575], ["O", 0.5749, 0.5253, 0.8074], ["Al", 0.1561, 0.5033, 0.9415], ["Al", 0.4729, 0.363, 0.8895], ["Al", 0.9627, 0.2129, 0.7232], ["O", 0.0315, 0.6829, 0.6945], ["O", 0.5438, 0.2263, 0.8125], ["O", 0.1623, 0.355, 0.9578]]}, "structure_after_r2scan": {"lattice_angstrom": [[9.567, 5.524, 0.0], [-9.567, 5.524, 0.0], [0.0, 0.0, 46.401]], "sites_fractional": [["Ga", 0.9986, 0.4946, 0.6035], ["Ga", 0.1624, 0.8279, 0.6031], ["Ga", 0.9968, 0.9967, 0.6041], ["Ga", 0.1678, 0.3368, 0.6062], ["Ga", 0.3376, 0.6676, 0.6045], ["Ga", 0.3286, 0.1601, 0.6046], ["Ga", 0.4973, 0.4974, 0.6039], ["Ga", 0.6627, 0.833, 0.604], ["Ga", 0.4998, 0.9986, 0.6024], ["Ga", 0.6614, 0.3269, 0.6052], ["Ga", 0.8304, 0.6613, 0.6044], ["Ga", 0.8373, 0.1657, 0.6046], ["N", 0.1669, 0.6631, 0.5913], ["N", 0.329, 0.9953, 0.5899], ["N", 0.166, 0.1685, 0.5921], ["N", 0.3332, 0.4987, 0.5907], ["N", 0.4973, 0.8327, 0.589], ["N", 0.4957, 0.3286, 0.5911], ["N", 0.6656, 0.664, 0.5914], ["N", 0.8331, 0.9983, 0.5902], ["N", 0.6698, 0.1673, 0.591], ["N", 0.8296, 0.4935, 0.591], ["N", 0.9948, 0.8278, 0.5901], ["N", 0.0037, 0.3338, 0.5901], ["Ga", 0.1673, 0.6663, 0.5488], ["Ga", 0.3327, 0.9994, 0.5483], ["Ga", 0.1667, 0.1677, 0.5493], ["Ga", 0.3329, 0.4996, 0.5487], ["Ga", 0.4996, 0.8332, 0.548], ["Ga", 0.4994, 0.3326, 0.5488], ["Ga", 0.6669, 0.6668, 0.5489], ["Ga", 0.8334, 0.9999, 0.5487], ["Ga", 0.6679, 0.1674, 0.5488], ["Ga", 0.8326, 0.4989, 0.5488], ["Ga", 0.9989, 0.8326, 0.5484], ["Ga", 0.001, 0.3333, 0.5485], ["N", 0.0, 0.5, 0.5349], ["N", 0.1667, 0.8333, 0.5349], ["N", 0.0, 0.0, 0.5349], ["N", 0.1667, 0.3333, 0.5349], ["N", 0.3333, 0.6667, 0.5349], ["N", 0.3333, 0.1667, 0.5349], ["N", 0.5, 0.5, 0.5349], ["N", 0.6667, 0.8333, 0.5349], ["N", 0.5, 0.0, 0.5349], ["N", 0.6667, 0.3333, 0.5349], ["N", 0.8333, 0.6667, 0.5349], ["N", 0.8333, 0.1667, 0.5349], ["Ga", 0.0, 0.5, 0.4927], ["Ga", 0.1667, 0.8333, 0.4927], ["Ga", 0.0, 0.0, 0.4927], ["Ga", 0.1667, 0.3333, 0.4927], ["Ga", 0.3333, 0.6667, 0.4927], ["Ga", 0.3333, 0.1667, 0.4927], ["Ga", 0.5, 0.5, 0.4927], ["Ga", 0.6667, 0.8333, 0.4927], ["Ga", 0.5, 0.0, 0.4927], ["Ga", 0.6667, 0.3333, 0.4927], ["Ga", 0.8333, 0.6667, 0.4927], ["Ga", 0.8333, 0.1667, 0.4927], ["N", 0.1667, 0.6667, 0.4789], ["N", 0.3333, 1.0, 0.4789], ["N", 0.1667, 0.1667, 0.4789], ["N", 0.3333, 0.5, 0.4789], ["N", 0.5, 0.8333, 0.4789], ["N", 0.5, 0.3333, 0.4789], ["N", 0.6667, 0.6667, 0.4789], ["N", 0.8333, 1.0, 0.4789], ["N", 0.6667, 0.1667, 0.4789], ["N", 0.8333, 0.5, 0.4789], ["N", 0.0, 0.8333, 0.4789], ["N", 1.0, 0.3333, 0.4789], ["Ga", 0.1667, 0.6667, 0.4368], ["Ga", 0.3333, 1.0, 0.4368], ["Ga", 0.1667, 0.1667, 0.4368], ["Ga", 0.3333, 0.5, 0.4368], ["Ga", 0.5, 0.8333, 0.4368], ["Ga", 0.5, 0.3333, 0.4368], ["Ga", 0.6667, 0.6667, 0.4368], ["Ga", 0.8333, 1.0, 0.4368], ["Ga", 0.6667, 0.1667, 0.4368], ["Ga", 0.8333, 0.5, 0.4368], ["Ga", 0.0, 0.8333, 0.4368], ["Ga", 1.0, 0.3333, 0.4368], ["N", 0.0, 0.5, 0.423], ["N", 0.1667, 0.8333, 0.423], ["N", 0.0, 0.0, 0.423], ["N", 0.1667, 0.3333, 0.423], ["N", 0.3333, 0.6667, 0.423], ["N", 0.3333, 0.1667, 0.423], ["N", 0.5, 0.5, 0.423], ["N", 0.6667, 0.8333, 0.423], ["N", 0.5, 0.0, 0.423], ["N", 0.6667, 0.3333, 0.423], ["N", 0.8333, 0.6667, 0.423], ["N", 0.8333, 0.1667, 0.423], ["Ga", 0.0, 0.5, 0.3808], ["Ga", 0.1667, 0.8333, 0.3808], ["Ga", 0.0, 0.0, 0.3808], ["Ga", 0.1667, 0.3333, 0.3808], ["Ga", 0.3333, 0.6667, 0.3808], ["Ga", 0.3333, 0.1667, 0.3808], ["Ga", 0.5, 0.5, 0.3808], ["Ga", 0.6667, 0.8333, 0.3808], ["Ga", 0.5, 0.0, 0.3808], ["Ga", 0.6667, 0.3333, 0.3808], ["Ga", 0.8333, 0.6667, 0.3808], ["Ga", 0.8333, 0.1667, 0.3808], ["N", 0.1667, 0.6667, 0.367], ["N", 0.3333, 1.0, 0.367], ["N", 0.1667, 0.1667, 0.367], ["N", 0.3333, 0.5, 0.367], ["N", 0.5, 0.8333, 0.367], ["N", 0.5, 0.3333, 0.367], ["N", 0.6667, 0.6667, 0.367], ["N", 0.8333, 1.0, 0.367], ["N", 0.6667, 0.1667, 0.367], ["N", 0.8333, 0.5, 0.367], ["N", 0.0, 0.8333, 0.367], ["N", 1.0, 0.3333, 0.367], ["H", 0.3333, 1.0, 0.345], ["H", 0.1667, 0.1667, 0.345], ["H", 0.3333, 0.5, 0.345], ["H", 0.5, 0.8333, 0.345], ["H", 0.6667, 0.6667, 0.345], ["H", 0.6667, 0.1667, 0.345], ["H", 0.8333, 0.5, 0.345], ["H", 0.0, 0.8333, 0.345], ["H", 1.0, 0.3333, 0.345], ["Ga", 0.0036, 0.5039, 0.0012], ["Ga", 0.1701, 0.8366, 0.9992], ["Ga", 0.999, 0.0001, 0.0022], ["Ga", 0.1685, 0.3382, 0.9986], ["Ga", 0.335, 0.6658, 0.9987], ["Ga", 0.3372, 0.1742, 0.9997], ["Ga", 0.5034, 0.5019, 0.003], ["Ga", 0.6684, 0.8347, 0.0011], ["Ga", 0.5014, 0.0043, 0.9986], ["Ga", 0.6672, 0.3339, 0.0015], ["Ga", 0.8351, 0.6679, 0.0022], ["Ga", 0.8298, 0.1703, 0.9985], ["N", 0.1722, 0.671, 0.0141], ["N", 0.3343, 0.0044, 0.0127], ["N", 0.1671, 0.1705, 0.0131], ["N", 0.3339, 0.5011, 0.0141], ["N", 0.5001, 0.8354, 0.0125], ["N", 0.5023, 0.3343, 0.0156], ["N", 0.6711, 0.6701, 0.0156], ["N", 0.8328, 0.0053, 0.0138], ["N", 0.6653, 0.167, 0.0145], ["N", 0.8351, 0.501, 0.014], ["N", 0.0038, 0.8346, 0.0148], ["N", 0.9999, 0.3346, 0.0131], ["Ga", 0.1681, 0.6678, 0.0557], ["Ga", 0.3335, 0.0006, 0.0552], ["Ga", 0.1673, 0.168, 0.0555], ["Ga", 0.3326, 0.5001, 0.0559], ["Ga", 0.4994, 0.8336, 0.0552], ["Ga", 0.5001, 0.3329, 0.0567], ["Ga", 0.6675, 0.6673, 0.0568], ["Ga", 0.833, 0.0013, 0.0558], ["Ga", 0.6664, 0.1661, 0.0559], ["Ga", 0.8334, 0.4999, 0.0562], ["Ga", 0.0012, 0.8335, 0.0563], ["Ga", 0.9998, 0.3328, 0.0554], ["N", 0.0, 0.5, 0.0698], ["N", 0.1667, 0.8333, 0.0698], ["N", 0.0, 0.0, 0.0698], ["N", 0.1667, 0.3333, 0.0698], ["N", 0.3333, 0.6667, 0.0698], ["N", 0.3333, 0.1667, 0.0698], ["N", 0.5, 0.5, 0.0698], ["N", 0.6667, 0.8333, 0.0698], ["N", 0.5, 0.0, 0.0698], ["N", 0.6667, 0.3333, 0.0698], ["N", 0.8333, 0.6667, 0.0698], ["N", 0.8333, 0.1667, 0.0698], ["Ga", 0.0, 0.5, 0.1119], ["Ga", 0.1667, 0.8333, 0.1119], ["Ga", 0.0, 0.0, 0.1119], ["Ga", 0.1667, 0.3333, 0.1119], ["Ga", 0.3333, 0.6667, 0.1119], ["Ga", 0.3333, 0.1667, 0.1119], ["Ga", 0.5, 0.5, 0.1119], ["Ga", 0.6667, 0.8333, 0.1119], ["Ga", 0.5, 0.0, 0.1119], ["Ga", 0.6667, 0.3333, 0.1119], ["Ga", 0.8333, 0.6667, 0.1119], ["Ga", 0.8333, 0.1667, 0.1119], ["N", 0.1667, 0.6667, 0.1257], ["N", 0.3333, 1.0, 0.1257], ["N", 0.1667, 0.1667, 0.1257], ["N", 0.3333, 0.5, 0.1257], ["N", 0.5, 0.8333, 0.1257], ["N", 0.5, 0.3333, 0.1257], ["N", 0.6667, 0.6667, 0.1257], ["N", 0.8333, 1.0, 0.1257], ["N", 0.6667, 0.1667, 0.1257], ["N", 0.8333, 0.5, 0.1257], ["N", 0.0, 0.8333, 0.1257], ["N", 1.0, 0.3333, 0.1257], ["Ga", 0.1667, 0.6667, 0.1679], ["Ga", 0.3333, 1.0, 0.1679], ["Ga", 0.1667, 0.1667, 0.1679], ["Ga", 0.3333, 0.5, 0.1679], ["Ga", 0.5, 0.8333, 0.1679], ["Ga", 0.5, 0.3333, 0.1679], ["Ga", 0.6667, 0.6667, 0.1679], ["Ga", 0.8333, 1.0, 0.1679], ["Ga", 0.6667, 0.1667, 0.1679], ["Ga", 0.8333, 0.5, 0.1679], ["Ga", 0.0, 0.8333, 0.1679], ["Ga", 1.0, 0.3333, 0.1679], ["N", 0.0, 0.5, 0.1817], ["N", 0.1667, 0.8333, 0.1817], ["N", 0.0, 0.0, 0.1817], ["N", 0.1667, 0.3333, 0.1817], ["N", 0.3333, 0.6667, 0.1817], ["N", 0.3333, 0.1667, 0.1817], ["N", 0.5, 0.5, 0.1817], ["N", 0.6667, 0.8333, 0.1817], ["N", 0.5, 0.0, 0.1817], ["N", 0.6667, 0.3333, 0.1817], ["N", 0.8333, 0.6667, 0.1817], ["N", 0.8333, 0.1667, 0.1817], ["Ga", 0.0, 0.5, 0.2239], ["Ga", 0.1667, 0.8333, 0.2239], ["Ga", 0.0, 0.0, 0.2239], ["Ga", 0.1667, 0.3333, 0.2239], ["Ga", 0.3333, 0.6667, 0.2239], ["Ga", 0.3333, 0.1667, 0.2239], ["Ga", 0.5, 0.5, 0.2239], ["Ga", 0.6667, 0.8333, 0.2239], ["Ga", 0.5, 0.0, 0.2239], ["Ga", 0.6667, 0.3333, 0.2239], ["Ga", 0.8333, 0.6667, 0.2239], ["Ga", 0.8333, 0.1667, 0.2239], ["N", 0.1667, 0.6667, 0.2377], ["N", 0.3333, 1.0, 0.2377], ["N", 0.1667, 0.1667, 0.2377], ["N", 0.3333, 0.5, 0.2377], ["N", 0.5, 0.8333, 0.2377], ["N", 0.5, 0.3333, 0.2377], ["N", 0.6667, 0.6667, 0.2377], ["N", 0.8333, 1.0, 0.2377], ["N", 0.6667, 0.1667, 0.2377], ["N", 0.8333, 0.5, 0.2377], ["N", 0.0, 0.8333, 0.2377], ["N", 1.0, 0.3333, 0.2377], ["H", 0.3333, 1.0, 0.2597], ["H", 0.1667, 0.1667, 0.2597], ["H", 0.3333, 0.5, 0.2597], ["H", 0.5, 0.8333, 0.2597], ["H", 0.6667, 0.6667, 0.2597], ["H", 0.6667, 0.1667, 0.2597], ["H", 0.8333, 0.5, 0.2597], ["H", 0.0, 0.8333, 0.2597], ["H", 1.0, 0.3333, 0.2597], ["Sm", 0.3467, 0.8363, 0.9277], ["Al", 0.0884, 0.006, 0.7254], ["O", 0.2802, 0.8501, 0.7334], ["Sm", 0.832, 0.9894, 0.6732], ["O", 0.235, 0.5566, 0.7528], ["O", 0.2218, 0.3028, 0.7851], ["Al", 0.8545, 0.0966, 0.7735], ["Al", 0.0769, 0.4492, 0.7703], ["O", 0.9318, 0.0975, 0.9155], ["O", 0.3318, 0.6461, 0.9584], ["O", 0.9285, 0.7429, 0.8014], ["O", 0.0031, 0.0558, 0.7595], ["O", 0.5037, 0.5399, 0.7468], ["Sm", 0.8471, 0.6534, 0.7251], ["Al", 0.5549, 0.8793, 0.8013], ["O", 0.8653, 0.6882, 0.9615], ["Al", 0.6429, 0.4812, 0.6592], ["Sm", 0.525, 0.6515, 0.9305], ["O", 0.0835, 0.2076, 0.8443], ["O", 0.5339, 0.8728, 0.8394], ["O", 0.8757, 0.0122, 0.8051], ["Al", 0.2083, 0.1629, 0.8562], ["Al", 0.7109, 0.8514, 0.7325], ["O", 0.7866, 0.0387, 0.7357], ["O", 0.1662, 0.8215, 0.959], ["O", 0.5206, 0.1614, 0.7525], ["O", 0.835, 0.4556, 0.8214], ["O", 0.6998, 0.1447, 0.9093], ["O", 0.0265, 0.5366, 0.9618], ["O", 0.044, 0.9479, 0.907], ["O", 0.0197, 0.8439, 0.7461], ["O", 0.2551, 0.8584, 0.8879], ["O", 0.4955, 0.4937, 0.6449], ["O", 0.1856, 0.3895, 0.6467], ["Al", 0.0955, 0.8541, 0.8845], ["O", 0.61, 0.6738, 0.8589], ["Al", 0.0094, 0.3454, 0.6606], ["O", 0.7637, 0.7871, 0.7625], ["O", 0.1211, 0.98, 0.7976], ["O", 0.849, 0.2256, 0.8419], ["Al", 0.891, 0.9481, 0.8961], ["O", 0.9652, 0.3033, 0.6958], ["Al", 0.4965, 0.858, 0.6613], ["O", 0.9975, 0.4929, 0.6444], ["Sm", 0.1828, 0.8018, 0.7755], ["O", 0.7725, 0.7835, 0.9126], ["O", 0.2487, 0.1014, 0.7459], ["Sm", 0.1515, 0.1549, 0.9337], ["Al", 0.2036, 0.8107, 0.7001], ["O", 0.9942, 0.3723, 0.9183], ["O", 0.6246, 0.9484, 0.6882], ["O", 0.7385, 0.541, 0.7663], ["O", 0.5026, 0.0103, 0.6417], ["O", 0.9544, 0.7582, 0.8595], ["Al", 0.9569, 0.4089, 0.8328], ["O", 0.3465, 0.8238, 0.6821], ["O", 0.1552, 0.9889, 0.8549], ["Al", 0.1483, 0.9764, 0.658], ["Al", 0.6258, 0.6123, 0.7765], ["Al", 0.5062, 0.604, 0.8278], ["O", 0.8195, 0.4223, 0.8847], ["O", 0.5556, 0.718, 0.7972], ["Al", 0.6179, 0.8343, 0.8672], ["O", 0.794, 0.1829, 0.9602], ["O", 0.6838, 0.8109, 0.9624], ["Al", 0.0086, 0.6762, 0.9467], ["Al", 0.5433, 0.1049, 0.7862], ["O", 0.3291, 0.5286, 0.8349], ["Al", 0.3574, 0.5235, 0.6609], ["Al", 0.1746, 0.1363, 0.7768], ["Al", 0.4923, 0.4684, 0.7123], ["O", 0.5236, 0.4995, 0.9646], ["O", 0.8164, 0.6084, 0.6448], ["Al", 0.5048, 0.332, 0.8246], ["O", 0.3895, 0.2976, 0.7077], ["Al", 0.8659, 0.5619, 0.7919], ["O", 0.0665, 0.5152, 0.8603], ["Al", 0.0662, 0.8498, 0.8287], ["Al", 0.515, 0.3532, 0.9463], ["Al", 0.6206, 0.1724, 0.9406], ["Al", 0.9393, 0.8861, 0.7791], ["Al", 0.0038, 0.5083, 0.8954], ["O", 0.3304, 0.277, 0.8316], ["O", 0.5303, 0.783, 0.7378], ["O", 0.4695, 0.1178, 0.6966], ["O", 0.3951, 0.5493, 0.6981], ["Sm", 0.6707, 0.2218, 0.8656], ["O", 0.0785, 0.4115, 0.8077], ["O", 0.1782, 0.7776, 0.8248], ["O", 0.6111, 0.3131, 0.6456], ["O", 0.5045, 0.7999, 0.8972], ["Sm", 0.2791, 0.7059, 0.8565], ["O", 0.3807, 0.6758, 0.6432], ["Al", 0.4096, 0.1768, 0.7267], ["O", 0.8056, 0.9634, 0.8652], ["O", 0.681, 0.0569, 0.7867], ["Sm", 0.7629, 0.5891, 0.8789], ["O", 0.985, 0.9801, 0.9629], ["O", 0.5656, 0.3608, 0.8613], ["O", 0.987, 0.6617, 0.9093], ["O", 0.4269, 0.9165, 0.7865], ["O", 0.4995, 0.0154, 0.9588], ["O", 0.009, 0.9874, 0.6433], ["O", 0.65, 0.8564, 0.6416], ["O", 0.1151, 0.8066, 0.6426], ["Al", 0.9876, 0.6395, 0.658], ["Sm", 0.5115, 0.9708, 0.7255], ["Al", 0.9012, 0.0997, 0.8382], ["O", 0.2792, 0.2302, 0.8907], ["Al", 0.8645, 0.2017, 0.9253], ["O", 0.348, 0.2158, 0.9607], ["O", 0.0028, 0.5643, 0.7706], ["O", 0.5104, 0.2193, 0.9163], ["O", 0.8902, 0.1916, 0.6421], ["O", 0.5377, 0.4623, 0.913], ["Al", 0.2095, 0.3596, 0.8195], ["Al", 0.8412, 0.8282, 0.9488], ["Al", 0.4782, 0.1392, 0.6603], ["O", 0.6526, 0.5113, 0.6955], ["O", 0.1972, 0.605, 0.9109], ["O", 0.3144, 0.1115, 0.6442], ["O", 0.7907, 0.8099, 0.7047], ["O", 0.0282, 0.1012, 0.7049], ["O", 0.1544, 0.9465, 0.6943], ["O", 0.6462, 0.3232, 0.9617], ["Al", 0.3917, 0.611, 0.7365], ["O", 0.9614, 0.2735, 0.7574], ["O", 0.565, 0.5004, 0.8093], ["Al", 0.1437, 0.4914, 0.9417], ["Al", 0.4601, 0.3098, 0.8921], ["Al", 0.9597, 0.1951, 0.7234], ["O", 0.0264, 0.6652, 0.6941], ["O", 0.5429, 0.2015, 0.8156], ["O", 0.1585, 0.3506, 0.9585]]}, "definitions": "The barrier for holes is the channel's valence edge less the insulator's, and that for electrons is the insulator's conduction edge less the channel's. By our own rule, the glass's valence edge passes over one filled level for every 20 anions, which in oxides usually puts it 0.2 to 0.7 eV under the highest, and with nitrogen can put it further. Its conduction edge passes over up to as many empty levels that are spread over fewer than ten atoms.", "run_times": ["r²SCAN and HSE06 on the channel's crystal in our DFT code (4 atoms): 11 s on 16 vCPUs (Intel Xeon).", "melt, quench and vibrations of the glass with PET-MAD, 6 runs (115 atoms): 1,378 to 2,561 s each on 4 vCPUs (AMD EPYC).", "r²SCAN relaxation of the glass in our DFT code, 6 runs (115 atoms): 91 to 213 s each on 16 vCPUs (AMD EPYC, Intel Xeon).", "levels of the glass in our DFT code, once with HSE06 and twice with dielectric-dependent PBE0, 6 runs (115 atoms): 148 to 347 s each on 16 vCPUs (AMD EPYC, Intel Xeon).", "melt and quench of the insulator on the channel with PET-MAD, 10 runs (302 atoms): 1,147 to 1,619 s each on 16 vCPUs (AMD EPYC, Intel Xeon).", "r²SCAN relaxation of the stack in our DFT code, 10 runs (392 atoms): 365 to 788 s each on 16 vCPUs (AMD EPYC, Intel Xeon)."]}